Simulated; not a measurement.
{"kind": "the pinning of a ferroelectric domain wall by a point defect", "material": "Hf₀.₅Zr₀.₅O₂ (ordered, in planes that alternate along c)", "phase": "the polar orthorhombic phase (Pca2₁), with its long axis a, its polar and spacer layers of oxygen stacked along b, and its polar axis c. Its non-polar parent is taken as the cubic fluorite", "condition": "on its own relaxed lattice", "wall": "180° wall on (110), with the tetragonal pattern reversed and the polar layers in register", "domains": "B is A under the operation (a,b,−c) about a cation's site of the cubic fluorite. The tetragonal pattern is the oxygen columns' alternating shift along a.", "route": "As the wall moves, the threefold oxygens pass through the cations' plane, into the next tetrahedron along c.", "defect": "a proton bound to O, with a charge of +1", "site": "at (0.25, 0.75, 0.25) of the non-polar parent's cell. The oxygen's site has 3 cation neighbours in A and 3 in B", "method": "Plane-wave PAW DFT at 0 K, with no applied field and no zero-point energy, in our DFT code, whose builds are named with the runs below. The main method is r²SCAN+rVV10, on whose forces the structures were relaxed. The periodic cell has 216 sites and two walls, and is 33 Å long. Its vectors are held at the clean cell's, midway through a step. The defect repeats every 8.9 Å along the wall, one to 74 Å², and every energy is for that area. A uniform background balances its charge, with no correction. Its images make a charged sheet, whose field can attract a wall that is more polarisable than a domain. One wall was put at 4 places, 3.6 Å apart. At each, the defect began on its own site, wherever the switching had carried that, and its diffusion wasn't searched. Deep in a domain the defect lies 10.0 Å or more from either wall. Each time DFT relaxed it, the learned potential PET-MAD then relaxed 11 shaken copies, and DFT tried the lowest other forms that it found, and those from the wall's other places, if any. PET-MAD also relaxed up to 12 starts each time with one nearby oxygen moved by about 1 Å. DFT tried up to three low forms from those, and any like forms from the other places, short of a hop, which lowered none of the structures. Switching carries the defect along, and a wall that leaves it behind wasn't calculated. A wall's stated distance leaves out any slide or lean of under a fifth of a step. At its lowest place, the host's moves and any empty site count from a clean cell whose wall lies only about there, which can shift them by 0.1 Å or more. A climbing elastic band joins each place to the next. It began on the clean wall's path, and on another too where PET-MAD found a lower one from other orders of the moving rows. The values in r²SCAN, PBEsol, LDA and HSE06 are single points on the main method's structures, stretched to each one's own lattice, which tend to agree better than separate relaxations would. Our DFT code's energies are on a shifted 2×2×1 k-mesh, at a cutoff of 540 eV (510 in HSE06). Its search for lower electronic states was on for each of those points, which were closed shells, without spin.", "numerical_checks": "For 55 cases in AlN, GaN and ZnO, a cell of 1.5 or 2 times the area, with longer columns, changed 54 bindings by 0.012 eV on average (7% of their mean size, and 0.15 eV at most, though some under 0.04 eV rose by half or more), and one by 0.22 eV, or 46% (GaN's N vacancy with a charge of +3, which took another form in the wider cell). But the barrier through the defect, less the clean wall's, fell in 46 of the 47 that have one, on average by about 100% of its mean size, and in nine enough to change its sign. For three defects in PbTiO₃, at 2.25 times the area, those two changes were 27% and 87%. For six at HfO₂'s Pbca wall, at twice the area, they were 7% and 104%, and for a charged vacancy the second changed sign. At another of HfO₂'s (010) walls three bindings fell by 8 to 38%, most for a charged vacancy that had held the wall partway through a step. So barriers, and such bindings, hold only for the cell that is named. Other walls of fluorites, and the niobates, hadn't been compared so. In 16 cases VASP's bindings on the same structures differed by 4% on average. Three times as many shaken copies changed none of 15 defects in AlN, HfO₂ and PbTiO₃ by over 1 meV, but shakes can miss a lower form altogether. Only fluorites can have had such starts, and the method says if they did. ", "series": ["The 180° wall on (110), with the tetragonal pattern reversed and the polar layers in register, moving so that the threefold oxygens pass through the cations' plane, into the next tetrahedron along c, in Hf₀.₅Zr₀.₅O₂ (ordered, in planes that alternate along c), on its own relaxed lattice, with a defect at (0.25, 0.75, 0.25) of the non-polar parent's cell, in a supercell of 216 sites, changing the defect", "The 180° wall on (110), with the tetragonal pattern reversed and the polar layers in register, moving so that the threefold oxygens pass through the cations' plane, into the next tetrahedron along c, with a proton bound to O, with a charge of +1, at (0.25, 0.75, 0.25) of the non-polar parent's cell, in a supercell of 216 sites, changing the crystal"], "lab_check": "No measured wall energy, barrier or binding energy was found for HfO₂ or ZrO₂, so these values are unchecked. Of the first twelve 180° walls calculated in Hf₀.₅Zr₀.₅O₂, the main method's lowest is the one that is locally Pbca, which is the one that has been imaged (PMC8814215). That is a weak test, since earlier calculations agree. A preprint's line scans find more La at two of HfO₂'s walls than in the domains (arXiv:2603.15041), and our mark, set beforehand, was that La paired with a vacancy binds by over 0.05 eV at more than half of the walls. It does so at four of the six that were calculated, one of them by only 0.07 eV, and the other two give no binding, since the vacancy hops. That too is weak, as it tests only a sign, and our rule for telling a hop was settled after those runs.", "doubts": ["Some of these results are doubtful; see the notes after them."], "frame": "The wall lies in the xy plane, with the domain A above it and B below, and a step moves it upwards, so that B grows. From the non-polar parent, A's cations are shifted against its anions towards +x, and B's towards −x, and at a 90° wall both towards +z as well. A row is a line of atoms along x.", "meanings": "The binding energy is how far the lowest of the wall's places lies below the defect deep in the domain that it prefers. It's about zero or negative for a defect that repels the wall. It's counted from the named site, and another may be far lower even in a domain. The highest climb is the largest rise from any place to a later one as the wall passes, where steps beyond those calculated are taken to have the clean barrier.", "binding_energy_eV": {"r²SCAN+rVV10": 0.148, "r²SCAN": 0.149, "PBEsol": 0.142, "LDA": 0.153, "HSE06": 0.156}, "energy_deep_in_B_less_that_deep_in_A_eV": {"r²SCAN+rVV10": 0.0, "r²SCAN": 0.0, "PBEsol": 0.0, "LDA": 0.0, "HSE06": 0.001}, "clean_wall's_barrier_eV": {"r²SCAN+rVV10": 0.245, "r²SCAN": 0.262, "PBEsol": 0.256, "LDA": 0.257, "HSE06": 0.283}, "barrier_of_the_step_through_the_defect_upwards_and_downwards_eV": {"r²SCAN+rVV10": [0.172, 0.261], "r²SCAN": [0.181, 0.273], "PBEsol": [0.185, 0.27], "LDA": [0.184, 0.277], "HSE06": [0.204, 0.309]}, "highest_climb_to_pass_the_defect_upwards_and_downwards_eV": {"r²SCAN+rVV10": [0.393, 0.393], "r²SCAN": [0.411, 0.41], "PBEsol": [0.398, 0.398], "LDA": [0.41, 0.41], "HSE06": [0.44, 0.44]}, "agreement": "The methods agree on the sign of the defect's binding energy to the wall, and span 9% of the largest value. The methods agree on the sign of the barrier of the step through the defect, as the mean of its two directions, less the clean wall's, and span 26% of the largest value. The methods agree on the sign of the highest climb to pass the defect, in the harder direction, less the clean wall's barrier, and span 10% of the largest value.", "as_the_wall_passes": {"states": ["defect deep in A", "wall 6.4 Å below the proton's anion", "top of band 1", "wall 2.8 Å below the proton's anion", "top of band 2", "wall 0.9 Å above the proton's anion", "top of band 3", "wall 4.5 Å above the proton's anion", "defect deep in B"], "energies_eV": {"r²SCAN+rVV10": [0.0, -0.011, 0.177, -0.059, 0.113, -0.148, 0.136, -0.057, 0.0], "r²SCAN": [0.0, -0.012, 0.2, -0.057, 0.124, -0.149, 0.154, -0.059, 0.0], "PBEsol": [0.0, -0.011, 0.192, -0.056, 0.128, -0.142, 0.15, -0.054, 0.0], "LDA": [0.0, -0.01, 0.188, -0.06, 0.124, -0.153, 0.146, -0.054, 0.0], "HSE06": [0.0, -0.012, 0.224, -0.052, 0.152, -0.156, 0.179, -0.062, 0.001]}}, "in_r²SCAN+rVV10": {"clean_wall_energy_mJ_per_m2": 163, "single_domain": {"lattice_Å": {"a": 5.251, "b": 5.039, "c": 5.063}, "change_of_polarisation_as_the_wall_passes_by_Berry_phases_µC_per_cm2": 134.4}, "deep_in_A": {"a proton bound to O": {"distances_to_the_nearest_counter_ions_Å": [0.97, 1.98], "Bader_charge": 0.57}, "furthest_move_of_a_host_atom": "Hf, by 0.17 Å"}, "deep_in_B": {"a proton bound to O": {"distances_to_the_nearest_counter_ions_Å": [0.97, 1.98], "Bader_charge": 0.57}, "furthest_move_of_a_host_atom": "Hf, by 0.17 Å"}, "at_the_lowest_of_the_wall's_places": {"a proton bound to O": {"distances_to_the_nearest_counter_ions_Å": [0.98, 1.87], "Bader_charge": 0.59}, "furthest_move_of_a_host_atom": "O, by 0.17 Å"}}, "from_the_last_filled_level_to_the_first_empty_one_on_the_k-mesh_deep_in_A_deep_in_B_and_at_the_lowest_place_eV": {"about": "The charged sheet bends the bands across this cell, which can narrow these by 1 eV or more, and in a squat cell its images can widen them. So they're neither the crystal's gap nor a lone defect's level.", "r²SCAN+rVV10": [4.4, 4.41, 4.41], "HSE06": [5.48, 5.5, 5.5], "with_the_walls_and_no_defect": {"r²SCAN+rVV10": 4.6, "HSE06": 5.71}}, "structure_in_r²SCAN+rVV10": {"about": "The atoms within 3.9 Å of the defect at the lowest of the wall's places, in Å from it.", "atoms": ["H 0.000 0.000 0.000", "O -0.344 -0.153 -0.902", "O 1.082 -0.042 1.520", "O -1.409 -0.014 1.752", "O 0.301 2.259 0.156", "O 1.092 -2.254 0.254", "Hf -0.308 1.795 -1.773", "Zr 2.518 -0.492 -0.018", "O -1.428 -2.216 0.123", "Hf -0.167 -1.848 1.918", "Hf -0.190 1.708 2.066", "Hf -0.101 -2.202 -1.590", "Zr -2.689 -0.473 0.022", "O -2.340 1.368 -0.796", "O 1.887 -1.167 -1.895", "O 2.697 1.382 -0.799", "O 1.019 1.248 -3.301", "O -0.762 -1.464 -3.338", "O -2.099 2.655 1.683", "O -3.212 -1.137 -1.886"]}, "notes_on_the_results": {"doubts": ["The clean barrier in this cell is 20% above that of the same wall in its narrowest cell, for equal areas."]}, "run_times": ["r²SCAN+rVV10 relaxation of the unit cell in our DFT code, with starts or steps proposed by the learned potential PET-MAD, and its Berry phases (12 atoms): 55 s on 8 vCPUs (AMD EPYC).", "r²SCAN+rVV10 relaxations and elastic bands of a clean wall in our DFT code, with starts or steps proposed by the learned potential PET-MAD and a rough term for long-range fields (108 atoms): 1,569 s on 16 vCPUs (AMD EPYC).", "r²SCAN+rVV10 single points in our DFT code, with a search for lower electronic states, 3 runs (108 to 217 atoms): 423 to 4,417 s each on 16 vCPUs (AMD EPYC, Intel Xeon).", "r²SCAN+rVV10 relaxations and elastic bands of the clean wall in the defect's cell, in our DFT code, with starts or steps proposed by the learned potential PET-MAD (216 atoms): 3,221 s on 32 vCPUs (AMD EPYC).", "r²SCAN+rVV10 relaxations of the defect with the wall at one place, in our DFT code, with starts or steps proposed by the learned potential PET-MAD, 6 runs (217 atoms): 417 to 870 s each on 16 vCPUs (AMD EPYC, Intel Xeon).", "r²SCAN+rVV10 relaxations in our DFT code, where the defect's forms at the wall's places differed, from each other's: 6 s on 16 vCPUs (AMD EPYC).", "a search by the learned potential PET-MAD for forms of the defect with one anion moved far, and r²SCAN+rVV10 relaxations in our DFT code of any low ones, 6 runs (217 atoms): 110 to 388 s each on 16 vCPUs (AMD EPYC, Intel Xeon).", "r²SCAN+rVV10 elastic bands of one step of the wall, in our DFT code, with starts or steps proposed by the learned potential PET-MAD, 3 runs (217 atoms): 2,254 to 7,329 s each on 16 vCPUs (AMD EPYC, Intel Xeon).", "r²SCAN relaxation of the unit cell in our DFT code, with starts or steps proposed by the learned potential PET-MAD, and its Berry phases (12 atoms): 61 s on 8 vCPUs (AMD EPYC).", "r²SCAN single points in our DFT code, with a search for lower electronic states, 2 runs (216 to 217 atoms): 948 to 7,047 s each on 16 vCPUs (AMD EPYC, Intel Xeon).", "PBEsol relaxation of the unit cell in our DFT code, with starts or steps proposed by the learned potential PET-MAD, and its Berry phases (12 atoms): 62 s on 8 vCPUs (AMD EPYC).", "PBEsol single points in our DFT code, with a search for lower electronic states, 2 runs (216 to 217 atoms): 627 to 897 s each on 16 vCPUs (AMD EPYC, Intel Xeon).", "LDA relaxation of the unit cell in our DFT code, with starts or steps proposed by the learned potential PET-MAD, and its Berry phases (12 atoms): 55 s on 8 vCPUs (AMD EPYC).", "LDA single points in our DFT code, with a search for lower electronic states, 2 runs (216 to 217 atoms): 319 to 558 s each on 16 vCPUs (AMD EPYC, Intel Xeon).", "HSE06 relaxation of the unit cell in our DFT code, with starts or steps proposed by the learned potential PET-MAD (12 atoms): 60 s on 8 vCPUs (AMD EPYC).", "HSE06 single points in our DFT code, with a search for lower electronic states, 2 runs (216 to 217 atoms): 140 to 272 s each on one H100."]}